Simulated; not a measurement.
{"formula": "NaWSbO6", "space_group": "Imma", "property": "orbital make-up of the electronic states", "method": {"name": "r²SCAN, with Löwdin's projections of the states", "program": "our DFT code", "known_error": "In our tests on 61 crystals, our DFT code and VASP agreed within 0.05 eV on a centre and 1 point on a share nine times in ten, but another choice of orbitals often changes a share by 10 to 60% of itself, and typically moves a centre by 0.1 eV, or by 0.3 for an early metal's d and 0.7 for a metal's p."}, "notes": ["Our DFT code projects the states on free atoms' orbitals, made orthogonal by Löwdin's method, and our own script averages over energy, so counts and shares are approximate.", "A shell's centre is the mean energy of the middle 80% of its filled states, over all its element's atoms, and its marks are the means around their 10% and 90% points. Its count includes its share of the bonds, so a formally empty shell has one too.", "What a shell has below the lowest energy that is counted, as in the 2s bands of N, O and F, is left out, so its count can be short.", "Energies are from the valence-band top, and states are counted down to −12 eV, or −17 for Sb 5s. A shell may have gaps between its marks, so its centre is a mean and needn't be a level. Weight in a distant band can pull a mark far out, and the centre too.", "The shares of the highest filled and the lowest empty state are means over any states that are degenerate with them. Those within 0.3 eV can differ, since a flatter band nearby can outweigh that state.", "The rest of the states lies in shells that aren't named, such as most elements' outer s, or in no orbital, as between the atoms. Most metals' empty p shells aren't projected on, so their neighbours' counts and shares take in part of that weight.", "These states are calculated without spin–orbit coupling, which would split Sb 5p and W 5d.", "The remaining notes are on the crystal's structure and ground state.", "In a wide-gap oxide of Ti, V, Nb, Ta, Mo or W, the gap in r²SCAN is typically 0 to 15% below the measured edge of absorption, by our tests.", "With spin–orbit coupling a gap in r²SCAN is usually too narrow, so it needn't be nearer the real one than the gap without."], "structure": {"cell": {"a": 7.185, "b": 7.312, "c": 10.272}, "sites": [["Na", "4a", 0, 0, 0], ["W", "4b", 0, 0, 0.5], ["Sb", "4c", 0.25, 0.25, 0.25], ["O", "4e", 0, 0.25, 0.1707], ["O", "4e", 0, 0.25, 0.5542], ["O", "16j", 0.1899, 0.0581, 0.3779]], "relaxed_in": "r²SCAN", "starting_structure": "a calculated one from the Materials Project"}, "values": {"filled_shells": {"W 5d": {"electrons_per_atom": 3.0, "centre_eV": -4.13, "lower_mark_eV": -6.2, "upper_mark_eV": -2.0}, "Sb 5s": {"electrons_per_atom": 0.6, "centre_eV": -8.1, "lower_mark_eV": -8.9, "upper_mark_eV": -5.1}, "Sb 5p": {"electrons_per_atom": 1.0, "centre_eV": -4.74, "lower_mark_eV": -6.3, "upper_mark_eV": -2.1}, "O 2p": {"electrons_per_atom": 5.0, "centre_eV": -2.23, "lower_mark_eV": -5.4, "upper_mark_eV": -0.4}}, "shares_within_0.3_eV_of_the_valence_band_top_percent": {"O 2p": 98, "W 5d": 1, "the rest": 1}, "shares_within_0.3_eV_of_the_conduction_band_bottom_percent": {"W 5d": 57, "O 2p": 29, "Sb 5s": 7, "Sb 5p": 1, "the rest": 5}, "shares_of_the_highest_filled_state_percent": {"O 2p": 99, "the rest": 1}, "shares_of_the_lowest_empty_state_percent": {"W 5d": 35, "O 2p": 32, "Sb 5s": 22, "the rest": 10}}, "ground_state": {"method": "r²SCAN", "program": "our DFT code", "energy_above_hull_meV_per_atom": 22, "magnetic_order": "none"}, "run_times": {"this_property": ["Our DFT code, r²SCAN single point with density of states (18 atoms, 5×5×5 k-mesh, 11×11×11 k-mesh for the density of states): 20 s on 16 vCPUs (AMD EPYC)."]}}